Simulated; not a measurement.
{"property": "formation energy and charge levels of a defect in a 2D semiconductor or insulator", "host": "monolayer SnSe (puckered)", "formula": "SnSe", "defect": "F on a site of Se", "symbol": "F_Se", "series": ["Atoms on a site of Se, in monolayer SnSe, with what is put in changing", "Monolayers with F on the site of an anion, with the host changing"], "method": "Plane-wave PAW DFT in our DFT code, on a free-standing monolayer that repeats only in its plane, with no symmetry and no vibrations. r²SCAN+rVV10 made 80 rough relaxations in a cell of 48 sites at one k-point, from different sites, remade bonds, random moves and net spins, and from the lowest neutral shapes among 120 relaxations in the learned potential PET-MAD and in another. r²SCAN+rVV10 relaxed the lowest few at each charge in the main cell of 100 sites at Γ, and HSE06, which has no dispersion here, relaxed the lowest few of those, and each charge's shape at the next. r²SCAN+rVV10 also tried HSE06's lowest. rev-vdW-DF2 relaxed only r²SCAN+rVV10's lowest, or failing that HSE06's. Each of these three functionals has its own lattice, which is held. Forces were brought under 0.025 eV/Å. The charges from −2 to +2 were tried. The screened hybrid is a single point on HSE06's structure. It is r²SCAN with a share of exact exchange that follows the sheet's calculated screening, from 7% at short range to 100% at long range. Spin–orbit coupling is only in the values that name it, which are single points with any moment along the normal. Each listed charge's lowest state in the main cell was tested by our DFT code's search for lower electronic states. A charged cell is corrected to a lone defect by our own form of the dielectric-slab correction (after Komsa and others, Phys. Rev. X 4, 031044), with r²SCAN+rVV10's static polarisabilities and the far atoms' potentials.", "lab_check_and_known_error": "This kind missed its lab check for levels, sites and ionisation energies, and passed it for the type of doping. The levels were measured by tunnelling in Mo and W dichalcogenides on substrates, while these sheets are free, and are themselves uncertain by 0.1 to 0.35 eV. With spin–orbit shifts added, HSE06's one-electron levels missed 21 measured depths by 0.30 eV on average (14% of the gap, against a mark of 10%), mostly by being shallower, and ordered 87% of clearly different pairs rightly. Its charge transition levels missed 12 by 0.29 eV (15%), the screened hybrid's by 0.27 (14%), and both ordered only 55% rightly. HSE06 had the measured type of doping in 24 of 26 cases, and the site, shape or spin in 10 of 14, some of them measured on thicker crystals, and two hosts' ionisation energies missed by 3% on average. Before doubtful measurements were set aside those were 25 of 29, 10 of 15 and, for three hosts, 6%. No formation energy was checked against a measurement. In r²SCAN+rVV10, and mostly in Mo and W dichalcogenides, a cell about twice as large moved formation energies and levels by 0.02 eV on average (under 1% of the mean energy or gap), though a shallow carrier's can move by 0.2. In that functional VASP repeated 49 formation energies to 0.02 eV on average (0.7% of their mean size), and 99 levels to under 0.01 eV (0.3% of the gap). In 59 cases from across this kind, a search with three times the starts found an HSE06 state that was over 0.1 eV lower (4% of a typical gap) at 10 of 195 charges, by up to 0.85 eV, though at none in a Mo or W dichalcogenide.", "definitions": "A defect counts as named while its guests stay near their sites and no other atom leaves its own by most of a bond. Other defects of the same atoms, such as swaps, weren't searched in full. Charge transition levels are thermodynamic, between the lowest shapes and spins found at each charge, and include the weakly screened energy of charging a sheet in vacuum. Of the band gaps, only the screened hybrid's and G₀W₀'s have that energy too, so a level just beyond another method's edge (a negative depth) can be inside a free sheet's gap. The screened hybrid's depths can be a few tenths of an eV too large, as its gap is mostly wider than G₀W₀'s and lacks spin–orbit coupling. A substrate or a dielectric would narrow the gap, and make donors and acceptors shallower. A carrier spreads over the cell if its mean weight on the outer half of the atoms is over 60% of that on all. A charge that is only such a carrier isn't counted, and a method that doesn't hold a charge has no value for its levels. A defect that is positive at mid-gap acts as a donor, and one that is negative as an acceptor, while a neutral one may still be a deep trap. There two charges are given where a level lies within 0.1 eV, and a neutral defect's spread carrier counts as given up. The screening length is 2π times the in-plane polarisability. One-electron levels are Kohn–Sham eigenvalues above that method's valence band, aligned by the far atoms with no charge correction. They're among the ten bands on either side of the last filled one, less those that spread over the cell. Without spin or spin–orbit coupling each holds two electrons. HSE06's solid reservoirs have r²SCAN+rVV10's cells, which are scaled to its own minimum unless they hold layers, chains or molecules. In a limit that is rich in one of the host's elements, the monolayer sets the other's, and no further compound is considered. A method in which the monolayer is unstable against its elements has no such limits. Heights count from the bent sheet, and nearest atoms are in Å from the defect's middle, with z along the normal. Moments are Hirshfeld's. A small v is a vacancy.", "notes": ["F_Se(+1) ended with another shape in rev-vdW-DF2 than it started with.", "F_Se(0) is counted, in r²SCAN+rVV10 and the runs that start from it, with another shape. There: One F lies 0.81 Å inwards and 0.47 Å sideways from a site of Se, with 2 Sn at 2.13 and 2.29 Å. From it, that site's other neighbours are 1 Sn at 3.43 Å. Around a taken site of Se, Sn–Sn has closed from 4.17 to 3.41 Å. The sheet bends by 0.2 Å across the cell.", "F_Se(0) ended with another shape in rev-vdW-DF2 than it started with.", "F_Se(-2) fits the model of its charge poorly, so its correction is less sure.", "At the charge +2, r²SCAN+rVV10 didn't hold a further hole at the defect.", "In the screened hybrid the charge -2 is stable over less than 0.15 eV, which is within the method's error."], "host_values": {"lattice_constants_Å": {"HSE06": [4.196, 4.51], "r²SCAN+rVV10": [4.168, 4.492], "rev-vdW-DF2": [4.267, 4.393]}, "bonds_in_HSE06_Å": {"Sn–Se": [2.69, 2.82]}, "band_gap_eV": {"HSE06": 1.6, "screened hybrid": 2.19, "r²SCAN+rVV10": 1.39, "rev-vdW-DF2": 1.01, "r²SCAN+rVV10 with spin–orbit coupling": 1.3, "G₀W₀ from r²SCAN, on HSE06's structure": 2.22}, "valence_band_from_the_vacuum_eV": {"HSE06": -4.77, "screened hybrid": -5.08, "r²SCAN+rVV10": -4.65, "rev-vdW-DF2": -4.53, "r²SCAN+rVV10 with spin–orbit coupling": -4.64}, "static_screening_length_in_r²SCAN+rVV10_Å": 116.7, "carriers_trapped_by_the_perfect_sheet": {"about": "In the same cells and methods, the sheet with no defect was searched for a pair of holes or of electrons that traps itself, from joined atoms and broken bonds, and in HSE06 for a single carrier, from a few distortions. A positive depth means that they are lower trapped than in the band, and a negative one that the state is metastable. No barrier to trapping was calculated, and none of this was checked against a measurement.", "states": [{"carriers": "two electrons", "structure_in_HSE06": "Of the host's atoms, these have drawn together: Se–Sn from 3.37 to 2.87 Å, Se–Sn from 3.37 to 2.95 Å and Sn–Sn from 4.20 to 3.13 Å. Of the host's atoms, these have drawn apart: Se–Sn from 2.82 to 3.43 Å (×2). The sheet bends by 0.4 Å across the cell.", "transition": "(0/-2)", "below_the_conduction_band_eV": {"HSE06": -0.22, "screened hybrid": 0.1, "r²SCAN+rVV10": -0.31}}]}, "formation_energy_eV_per_formula_unit": {"HSE06": -0.79, "r²SCAN+rVV10": -0.65, "rev-vdW-DF2": -0.69}}, "formation_energy_when_neutral_eV": {"caution": "Some of these results are doubtful; see the notes after them.", "from F₂ gas and solid Se (P3_121)": {"HSE06": -1.24, "r²SCAN+rVV10": -1.52, "rev-vdW-DF2": -1.67}, "on the two limits": "They are lower bounds, since a guest's own compounds with the host's elements may form first, which can raise them by several eV.", "Sn-rich, with F from F₂ gas": {"HSE06": -2.03, "r²SCAN+rVV10": -2.17, "rev-vdW-DF2": -2.36}, "Se-rich, with F from F₂ gas": {"HSE06": -1.24, "r²SCAN+rVV10": -1.52, "rev-vdW-DF2": -1.67}, "notes_on_the_results": {"caution": ["In rev-vdW-DF2 a carrier spreads over the cell, unlike in HSE06. At the charge 0, r²SCAN+rVV10 has another shape or spin than HSE06, and rev-vdW-DF2 starts from that."]}}, "charge_with_the_Fermi_level_at_mid_gap": {"HSE06": "+1", "screened hybrid": "+1", "r²SCAN+rVV10": "+1", "rev-vdW-DF2": "+1"}, "charges_stable_within_the_gap": {"HSE06": [1, -1], "screened hybrid": [1, -1, -2]}, "charge_transition_levels": [{"transition": "(+1/0)", "caution": "Some of these results are doubtful; see the notes after them.", "from_the_vacuum_eV": {"HSE06": -3.54, "screened hybrid": -3.6, "r²SCAN+rVV10": -3.63, "rev-vdW-DF2": -3.77, "r²SCAN+rVV10 with spin–orbit coupling": -3.65}, "above_the_valence_band_eV": {"HSE06": 1.24, "screened hybrid": 1.48, "r²SCAN+rVV10": 1.03, "rev-vdW-DF2": 0.76, "r²SCAN+rVV10 with spin–orbit coupling": 1.0}, "below_the_conduction_band_eV": {"HSE06": 0.36, "screened hybrid": 0.71, "r²SCAN+rVV10": 0.36, "rev-vdW-DF2": 0.25, "r²SCAN+rVV10 with spin–orbit coupling": 0.3}, "notes_on_the_results": {"caution": ["In rev-vdW-DF2 a carrier spreads over the cell, unlike in HSE06. At the charge 0, r²SCAN+rVV10 has another shape or spin than HSE06, and rev-vdW-DF2 starts from that. In HSE06 the charge 0 is never the lowest (negative U)."]}}, {"transition": "(0/-1)", "caution": "Some of these results are doubtful; see the notes after them.", "from_the_vacuum_eV": {"HSE06": -3.79, "screened hybrid": -3.83, "r²SCAN+rVV10": -3.8, "rev-vdW-DF2": -3.78, "r²SCAN+rVV10 with spin–orbit coupling": -3.81}, "above_the_valence_band_eV": {"HSE06": 0.98, "screened hybrid": 1.25, "r²SCAN+rVV10": 0.86, "rev-vdW-DF2": 0.75, "r²SCAN+rVV10 with spin–orbit coupling": 0.83}, "below_the_conduction_band_eV": {"HSE06": 0.62, "screened hybrid": 0.94, "r²SCAN+rVV10": 0.53, "rev-vdW-DF2": 0.26, "r²SCAN+rVV10 with spin–orbit coupling": 0.47}, "notes_on_the_results": {"caution": ["In rev-vdW-DF2 a carrier spreads over the cell, unlike in HSE06. At the charge 0, r²SCAN+rVV10 has another shape or spin than HSE06, and rev-vdW-DF2 starts from that. In HSE06 the charge 0 is never the lowest (negative U)."]}}, {"transition": "(-1/-2)", "from_the_vacuum_eV": {"HSE06": -3.06, "screened hybrid": -3.17, "r²SCAN+rVV10": -3.1, "rev-vdW-DF2": -3.0, "r²SCAN+rVV10 with spin–orbit coupling": -3.12}, "above_the_valence_band_eV": {"HSE06": 1.71, "screened hybrid": 1.91, "r²SCAN+rVV10": 1.55, "rev-vdW-DF2": 1.53, "r²SCAN+rVV10 with spin–orbit coupling": 1.52}, "below_the_conduction_band_eV": {"HSE06": -0.11, "screened hybrid": 0.28, "r²SCAN+rVV10": -0.16, "rev-vdW-DF2": -0.52, "r²SCAN+rVV10 with spin–orbit coupling": -0.22}, "notes_on_the_results": {"caution": ["In HSE06 and the screened hybrid the perfect sheet's own level for trapped electrons is deeper than this one or within 0.2 eV of it, so in this step the defect holds them little better, if at all."]}}, {"transition": "(+1/-1)", "from_the_vacuum_eV": {"HSE06": -3.66, "screened hybrid": -3.72, "r²SCAN+rVV10": -3.71, "rev-vdW-DF2": -3.78, "r²SCAN+rVV10 with spin–orbit coupling": -3.73}, "above_the_valence_band_eV": {"HSE06": 1.11, "screened hybrid": 1.37, "r²SCAN+rVV10": 0.94, "rev-vdW-DF2": 0.75, "r²SCAN+rVV10 with spin–orbit coupling": 0.92}, "below_the_conduction_band_eV": {"HSE06": 0.49, "screened hybrid": 0.82, "r²SCAN+rVV10": 0.45, "rev-vdW-DF2": 0.26, "r²SCAN+rVV10 with spin–orbit coupling": 0.39}}], "agreement_of_the_methods": "HSE06, r²SCAN+rVV10 and rev-vdW-DF2 agree on the sign of the formation energy from the elements, and span 0.43 eV, or 26% of the largest. HSE06, screened hybrid, r²SCAN+rVV10 and rev-vdW-DF2 agree on its charge at mid-gap. From the vacuum, the 4 functionals' (+1/0) levels span 0.23 eV, or 14% of HSE06's gap. From the vacuum, the 4 functionals' (0/-1) levels span 0.05 eV, or 3% of HSE06's gap. From the vacuum, the 4 functionals' (-1/-2) levels span 0.17 eV, or 11% of HSE06's gap. From the vacuum, the 4 functionals' (+1/-1) levels span 0.12 eV, or 7% of HSE06's gap.", "states": [{"charge": 1, "method": "HSE06", "net_spin_μB": 0, "structure": "One F lies 0.74 Å inwards and 0.47 Å sideways from a site of Se, with 2 Sn at 2.14 and 2.32 Å. From it, that site's other neighbours are 1 Sn at 3.53 Å. Of the host's atoms, these have drawn together: Se–Sn from 3.37 to 2.84 Å. The sheet bends by 0.2 Å across the cell.", "Bader_charges_e": ["F -0.83"], "one_electron_levels_in_the_gap_eV": {"HSE06": [], "r²SCAN+rVV10 with spin–orbit coupling": []}, "charge_correction_eV": 0.43, "nearest_atoms": ["F 0.00 0.00 0.39", "Sn -0.35 -0.53 -1.65", "Sn 1.51 1.59 1.12", "Sn -2.75 2.01 1.33", "Se 1.66 2.15 -1.48", "Sn -2.49 -2.82 1.49", "Sn 1.66 -2.82 1.32", "Se 1.66 -2.44 -1.36", "Se -2.45 -2.27 -1.14", "Se -2.49 2.10 -1.33", "Se 3.70 -0.12 1.07"], "next_states_found": [{"higher_by_eV": {"HSE06": 0.03}, "net_spin_μB": 0, "structure": "One F lies 0.74 Å inwards and 0.10 Å sideways from a site of Se, with 1 Sn at 2.04 Å. From it, that site's other neighbours are 2 Sn at 3.07 and 3.12 Å. Of the host's atoms, these have drawn together: Se–Sn from 3.37 to 2.94 Å and Se–Sn from 3.37 to 2.95 Å. The sheet bends by 0.2 Å across the cell."}]}, {"charge": 0, "method": "HSE06", "net_spin_μB": 1, "structure": "One F lies 0.07 Å inwards and 1.19 Å sideways from a site of Se, with 1 Sn at 2.14 Å. From it, that site's other neighbours are 2 Sn at 3.57 and 3.96 Å. Around a taken site of Se, Sn–Sn has closed from 4.20 to 3.26 Å. Of the host's atoms, these have drawn together: Se–Sn from 3.37 to 2.85 Å. The sheet bends by 0.2 Å across the cell.", "largest_moments_μB": ["Sn 0.38", "Sn 0.25", "Se 0.05"], "Bader_charges_e": ["F -0.84"], "one_electron_levels_in_the_gap_eV": {"HSE06": ["0.61: up, filled, 67% on Sn, 30% on Se", "1.40: down, empty, 70% on Sn, 28% on Se"], "r²SCAN+rVV10 with spin–orbit coupling": ["0.70: filled"]}, "nearest_atoms": ["F 0.00 0.00 1.27", "Sn -0.30 0.80 -0.70", "Sn 1.83 -1.48 1.61", "Sn -2.08 2.89 1.06", "Sn -2.33 -1.54 1.58", "Sn 2.09 3.36 1.31", "Se 1.92 -1.13 -1.06", "Se -0.23 -3.41 1.37", "Se -2.28 -1.09 -1.09", "Se 1.88 3.44 -1.35", "Se -4.34 1.25 1.19"], "next_states_found": [{"higher_by_eV": {"HSE06": 0.03}, "net_spin_μB": 1, "structure": "One F lies 0.81 Å inwards and 0.47 Å sideways from a site of Se, with 2 Sn at 2.13 and 2.31 Å. From it, that site's other neighbours are 1 Sn at 3.48 Å. Around a taken site of Se, Sn–Sn has closed from 4.20 to 3.40 Å. The sheet bends by 0.1 Å across the cell."}, {"higher_by_eV": {"HSE06": 0.04}, "net_spin_μB": 1, "structure": "One F lies 0.14 Å inwards and 0.96 Å sideways from a site of Se, with 2 Sn at 2.17 and 2.33 Å. From it, that site's other neighbours are 1 Sn at 3.31 Å. Around a taken site of Se, Sn–Sn has closed from 4.20 to 3.27 Å. The sheet bends by 0.2 Å across the cell."}]}, {"charge": -1, "method": "HSE06", "net_spin_μB": 0, "structure": "One F lies 0.54 Å outwards and 1.04 Å sideways from a site of Se, with 1 Sn at 2.04 Å. From it, that site's other neighbours are 2 Sn at 2.90 and 3.51 Å. Of the host's atoms, these have drawn together: Sn–Sn from 4.20 to 3.16 Å. The sheet bends by 0.3 Å across the cell.", "Bader_charges_e": ["F -0.83"], "one_electron_levels_in_the_gap_eV": {"HSE06": ["0.30: filled, 73% on Sn, 25% on Se"], "r²SCAN+rVV10 with spin–orbit coupling": ["0.33 (×2): filled"]}, "charge_correction_eV": 0.46, "nearest_atoms": ["F 0.00 0.00 1.88", "Sn 2.67 0.88 1.15", "Sn -1.25 1.61 1.92", "Sn 1.30 -0.51 -1.34", "Sn -1.02 -2.74 1.57", "Sn 3.03 -2.51 0.98", "Se -3.32 -0.17 1.40", "Se -1.03 2.01 -0.77", "Se -0.97 -2.27 -1.04", "Se 3.12 2.10 -1.28"], "next_states_found": [{"higher_by_eV": {"HSE06": 0.03}, "net_spin_μB": 0, "structure": "One Sn lies 0.45 Å inwards and 0.29 Å sideways from a site of Se, with 1 F at 2.11 Å, 1 Se at 2.72 Å and 3 Sn at 2.98, 3.14 and 3.31 Å. One F lies 1.29 Å outwards and 1.38 Å sideways from a site of Se, with 2 Sn at 2.11 and 2.32 Å. A site of Sn is empty, and around it Se–Se is 4.25 Å, against 4.20 Å in the perfect sheet. Those two sites are 2.70 Å apart. Of the host's atoms, these have drawn together: Se–Sn from 3.37 to 2.86 Å. The sheet bends by 0.3 Å across the cell."}, {"higher_by_eV": {"HSE06": 0.19}, "net_spin_μB": 0, "structure": "One F lies 0.21 Å inwards and 1.27 Å sideways from a site of Se, with 1 Sn at 2.20 Å. From it, that site's other neighbours are 2 Sn at 3.60 Å. Around a taken site of Se, Sn–Sn has closed from 4.20 to 3.35 Å and Sn–Sn has closed from 4.20 to 3.52 Å (×2)."}]}, {"charge": -2, "method": "HSE06", "net_spin_μB": 1, "structure": "One Sn lies 0.57 Å inwards and 0.27 Å sideways from a site of Se, with 1 F at 2.14 Å and 3 Sn at 2.96, 3.04 and 3.07 Å. One F lies 1.20 Å outwards and 1.38 Å sideways from a site of Se, with 2 Sn at 2.14 and 2.30 Å. A site of Sn is empty, and around it Se–Se is 4.48 Å, against 4.20 Å in the perfect sheet. Those two sites are 2.70 Å apart. Of the host's atoms, these have drawn together: Se–Sn from 3.37 to 2.84 Å. Of the host's atoms, these have drawn apart: Se–Sn from 2.82 to 3.28 Å. The sheet bends by 0.3 Å across the cell.", "largest_moments_μB": ["Sn 0.35", "Sn 0.24", "Se 0.08"], "Bader_charges_e": ["Sn +0.46", "F -0.82"], "one_electron_levels_in_the_gap_eV": {"HSE06": ["0.24: up, filled, 65% on Sn, 34% on Se", "0.65: up, filled, 67% on Sn, 32% on Se", "0.32: down, filled, 65% on Sn, 33% on Se", "1.40: down, empty, 71% on Sn, 27% on Se"], "r²SCAN+rVV10 with spin–orbit coupling": ["0.23: filled", "0.30: filled", "0.59: filled", "1.13: empty"]}, "charge_correction_eV": 1.77, "nearest_atoms": ["Sn 0.19 0.34 0.85", "F -0.47 -0.56 2.68", "Sn -1.91 -2.30 2.20", "Sn 2.45 2.28 1.59", "Sn -1.78 2.47 1.45", "Se -1.81 -1.69 -0.42", "Sn 2.27 -1.81 1.35", "Se 2.58 -1.92 -1.30", "Se 2.35 2.71 -1.05", "Se -1.85 2.88 -1.21", "Se 0.30 -3.89 1.54", "Se -3.95 0.68 1.49", "Sn -3.77 0.08 -1.11"], "next_states_found": [{"higher_by_eV": {"HSE06": 0.23}, "net_spin_μB": 1, "structure": "One F lies 0.10 Å inwards and 1.39 Å sideways from a site of Se, with 2 Sn at 2.23 and 2.27 Å. From it, that site's other neighbours are 2 Sn at 3.57 and 3.71 Å. Around a taken site of Se, Sn–Sn has closed from 4.20 to 3.64 Å. Of the host's atoms, these have drawn together: Se–Sn from 3.37 to 2.91 Å, Sn–Sn from 4.20 to 3.09 Å and Sn–Sn from 4.20 to 3.18 Å. Of the host's atoms, these have drawn apart: Se–Sn from 2.82 to 3.43 Å. The sheet bends by 0.2 Å across the cell."}]}], "lowest_neutral_shapes_of_the_search": [{"method": "r²SCAN+rVV10, roughly, in the small cell", "above_the_lowest_eV": 0.0, "net_spin_μB": 1, "structure": "One F lies 0.05 Å outwards and 1.25 Å sideways from a site of Se, with 1 Sn at 2.14 Å. From it, that site's other neighbours are 2 Sn at 3.66 and 3.95 Å. Around a taken site of Se, Sn–Sn has closed from 4.23 to 3.24 Å. Of the host's atoms, these have drawn together: Se–Sn from 3.36 to 2.87 Å. The sheet bends by 0.2 Å across the cell."}, {"method": "r²SCAN+rVV10, roughly, in the small cell", "above_the_lowest_eV": 0.04, "net_spin_μB": 1, "structure": "One F lies 0.78 Å inwards and 0.41 Å sideways from a site of Se, with 2 Sn at 2.13 and 2.28 Å. From it, that site's other neighbours are 1 Sn at 3.48 Å. Around a taken site of Se, Sn–Sn has closed from 4.17 to 3.30 Å. Of the host's atoms, these have drawn apart: Se–Sn from 2.81 to 3.32 Å."}, {"method": "r²SCAN+rVV10, roughly, in the small cell", "above_the_lowest_eV": 0.08, "net_spin_μB": 1, "structure": "One F lies 0.14 Å inwards and 0.98 Å sideways from a site of Se, with 2 Sn at 2.19 and 2.32 Å. From it, that site's other neighbours are 1 Sn at 3.25 Å. Around a taken site of Se, Sn–Sn has closed from 4.23 to 3.21 Å."}], "run_times": ["r²SCAN+rVV10 single point in our DFT code (48 atoms): 23 s on 4 vCPUs (AMD EPYC).", "r²SCAN+rVV10 rough relaxations of the search, up to eight in turn, in our DFT code, 17 runs (48 atoms): 304 to 5,081 s each on 4 vCPUs (AMD EPYC, AMD EPYC 9755, Intel Xeon).", "relaxations with a learned potential, and not DFT (48 atoms): 9 s on one shared H100.", "relaxations with the learned potential PET-MAD, and not DFT (48 atoms): 85 s on 16 vCPUs (AMD EPYC).", "r²SCAN+rVV10 single point in our DFT code, 6 runs (100 atoms): 50 to 236 s each on 16 vCPUs (AMD EPYC, AMD EPYC 9755, Intel Xeon).", "r²SCAN+rVV10 relaxation in our DFT code, 16 runs (100 atoms): 220 to 1,462 s each on 16 vCPUs (AMD EPYC, Intel Xeon).", "HSE06 single point in our DFT code (100 atoms): 19 s on one H200.", "HSE06 relaxation in our DFT code, 16 runs (100 atoms): 17 to 74 s each on one H100.", "HSE06 search for a lower electronic state in our DFT code, 7 runs (100 atoms): 50 to 70 s each on one H100.", "r²SCAN+rVV10 search for a lower electronic state in our DFT code, 5 runs (100 atoms): 294 to 814 s each on 16 vCPUs (AMD EPYC, Intel Xeon).", "screened hybrid single point in our DFT code (100 atoms): 42 s on one H200.", "screened hybrid single point with a search for a lower electronic state in our DFT code, 4 runs (100 atoms): 61 to 165 s each on one H100.", "rev-vdW-DF2 single point in our DFT code (100 atoms): 72 s on 16 vCPUs (Intel Xeon).", "rev-vdW-DF2 relaxation with a search for a lower electronic state in our DFT code, 4 runs (100 atoms): 154 to 1,129 s each on 16 vCPUs (AMD EPYC, Intel Xeon).", "r²SCAN+rVV10 spin–orbit single point in our DFT code (100 atoms): 14 s on one H200.", "r²SCAN+rVV10 spin–orbit single point with a search for a lower electronic state in our DFT code, 4 runs (100 atoms): 16 to 45 s each on one H100."]}